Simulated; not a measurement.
{"formula": "Ba2PaVO6", "space_group": "Fm-3m", "property": "Bader charges", "method": {"name": "r²SCAN, with Bader's analysis of the density", "program": "our DFT code", "known_error": "In our tests on over 100 crystals, our DFT code's and VASP's mean charges of an element differed by 0.01 e in the median, and by about 0.3 e at most, in perchlorates, where our DFT code's match a calculation with all the electrons."}, "notes": ["A Bader charge is not an oxidation state: in a salt it's usually smaller, and in an alloy it also counts how the atoms share the space.", "Our own script averages the atoms' charges, and gives any maximum of the density on a bond between two like atoms of a non-metal or metalloid to those atoms.", "The values leave out spin–orbit coupling.", "The remaining notes are on the crystal's structure and ground state.", "Few compounds of Pa have been made, so a missing competing phase is likelier than usual.", "r²SCAN can choose the wrong magnetic order, or give one to a crystal that really has none."], "caution": "The crystal's structure or ground state is in some doubt; see the notes after the results.", "structure": {"cell": {"a": 8.406}, "sites": [["Ba", "8c", 0.25, 0.25, 0.25], ["Pa", "4a", 0, 0, 0], ["V", "4b", 0.5, 0.5, 0.5], ["O", "24e", 0.2584, 0, 0]], "relaxed_in": "r²SCAN", "starting_structure": "a calculated one from the Alexandria database"}, "values": {"mean_charges_e": {"Ba": 1.58, "Pa": 2.83, "V": 1.96, "O": -1.32}, "mean_basin_volumes_Å3": {"Ba": 22.6, "Pa": 14.9, "V": 7.9, "O": 13.4}}, "ground_state": {"method": "r²SCAN", "program": "our DFT code", "energy_above_hull_meV_per_atom": 0, "magnetic_order": "antiferromagnetic"}, "notes_on_the_results": {"notes": ["The remaining notes are on the crystal's structure and ground state.", "In its magnetic order, a distortion strains the crystal by up to 0.9% and shifts atoms by up to 0.04 Å, which is averaged out in the structure that is given.", "Without a U, the gap in r²SCAN of a compound with moments on an open d shell can be several times too narrow."]}, "run_times": {"this_property": ["Our DFT code, r²SCAN single point with Bader charges (20 atoms, 150 k-points, spin-polarised): 26 s on 16 vCPUs (Intel Xeon)."]}}